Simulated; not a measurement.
{"formula": "V2RuRh", "space_group": "C2/m", "property": "magnetocrystalline anisotropy and orbital moments", "method": {"name": "r²SCAN with spin–orbit coupling, in the projected form, by second variation, summed by tetrahedra, without the spins' canting", "program": "dft", "known_error": "On 20 ferromagnetic metals in our tests, given their measured structures and orders, it had the measured easy direction for 16 and the anisotropy constant within a factor of two for 10, but another order can reverse its sign. r²SCAN has no unique form for spins that can tilt. On 60 random magnets with small cells, in the DFT code but with smearing, older PAW data and coarser k-meshes, the spin–orbit part in its multicollinear form, which we trust less, differed from the projected form's by a median of 21%, and had the other sign for 6."}, "notes": ["The anisotropy is for 0 K, and includes the dipolar energy. We haven't tested the orbital moments against measurements.", "The remaining notes are on the crystal's structure and ground state.", "r²SCAN can give a metal moments that are too large, or that the real one lacks, and can choose the wrong order."], "values": {"anisotropy_constant_MJ_per_m3": 0.021, "anisotropy_energy_meV_per_magnetic_atom": 0.0035, "easy_axis": "[0.36 0 1]", "hard_axis": "b", "direction_is_clear_of_the_k_point_error": true, "orbital_moments_μB": {"spins along [0.36 0 1]": {"V": -0.004, "Ru": 0.004, "Rh": 0.005}, "spins along [−0.77 0 1]": {"V": -0.001, "Ru": 0.0, "Rh": -0.001}}}, "structure": {"cell": {"a": 8.77, "b": 5.661, "c": 4.376, "beta": 97.27}, "sites": [["V", "8j", 0.1073, 0.246, 0.2152], ["Ru", "4i", 0.1407, 0, 0.7224], ["Rh", "4i", 0.3598, 0, 0.2842]], "relaxed_in": "r²SCAN", "starting_structure": "a calculated one from the Alexandria database"}, "ground_state": {"method": "r²SCAN", "program": "dft", "energy_above_hull_meV_per_atom": 5, "magnetic_order": "antiferromagnetic"}, "notes_on_the_results": {"notes": ["In the calculated order, spins are parallel out to 2.88 Å, and opposed in 2/3 of the V–V pairs at 3.31 Å and in none at 3.73 Å. The real crystal's pattern can be another.", "Spin–orbit coupling is added to the collinear state by second variation. In r²SCAN the spin moments within atomic spheres are V ±0.77, Ru ±0.06 μB.", "The easiest direction is [0.36 0 1]. Spins along [−0.77 0 1] cost 0.0035 meV per magnetic atom more, and along b, the hardest, 0.0597. The barrier between the first two is K = 0.0210 MJ/m³, to within about 0.0034 from the k-points and how they are summed.", "In meV per magnetic atom, the energy along [−0.77 0 1] less that along [0.36 0 1] is made of −0.0098 from spin–orbit coupling in second variation with smearing, +0.0002 from removing the smearing and +0.0131 from the dipolar fields between the atoms (without a sample's shape). Half the change in each element's spin–orbit energy is V +0.0181, Ru −0.0224, Rh −0.0043. That splits what two elements cause together equally between them, and would add up to the first part if second order were exact.", "Orbital moments are means over a site's atoms, projected on orthogonalised (Löwdin) atomic orbitals, in second variation, and positive where parallel to the atom's spin.", "The dipolar part is summed over the spin density of the run without spin–orbit coupling. It leaves out each atom's field on itself, taking an atom to be all the points that lie nearest to it. With touching spheres as the atoms, it would be +0.0133 meV per magnetic atom, in place of +0.0131.", "In its projected form, r²SCAN sees the spin density only along the direction that is being tested, so a tilt of the spins away from that direction has no exchange field. Symmetry lets the spins cant when they lie along some of these directions. The projected form leaves out the energy of that canting, which can exceed the whole anisotropy, and reverse its sign.", "The finest k-mesh has 1,920 points. The directions' energies are summed on it by tetrahedra, which have no smearing but converge more slowly with the k-mesh. The density, the spin and orbital moments and the elements' shares have a Gaussian smearing of 0.1 eV. The PAW data and the cutoff, of 495 eV, are the defaults of the DFT code."]}, "run_times": {"this_property": ["r²SCAN single point (16 atoms, 240 k-points, spin-polarised): 36 s on 8 vCPUs (Intel Xeon).", "NumPy and SciPy, dipolar sum over the spin density: 6 s on 8 vCPUs (Intel Xeon).", "r²SCAN single point with force-theorem magnetic anisotropy, continued from the converged state (16 atoms, 240 k-points, 1,920-point k-mesh for the non-self-consistent bands, spin-polarised): 15 min on 8 vCPUs (Intel Xeon).", "Together these used 2.1 vCPU-hours."]}}